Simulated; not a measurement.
{"formula": "InPS4", "space_group": "P-42c", "property": "refractive index and optical absorption", "method": {"name": "r²SCAN+rVV10 by independent particles, moved to HSE06's gap, without excitons, local fields, phonons or spin–orbit coupling", "program": "dft", "known_error": "In our tests on 54 crystals with direct gaps over 1.2 eV, it missed the refractive index measured below the gap by 3% on average, while Abbe numbers were about a quarter too high, and absorption near the edge was often only half the measured."}, "notes": ["Local fields would lower the index and the absorption most for light polarised perpendicular to its chains.", "The onsets share the error of HSE06's gap. In our tests on 150 semiconductors to which it gave 1 to 4 eV, HSE06 missed the measured gap by 0.3 eV on average, and was up to about 1 eV too narrow in ionic ones.", "The remaining notes are on the crystal's structure and ground state.", "The gap in r²SCAN+rVV10 is typically 20 to 30% too narrow, by our tests."], "caution": "The crystal's structure or ground state is in some doubt; see the notes after the results.", "values": {"refractive_index_at_long_wavelengths": 2.2, "electronic_permittivity": 4.83, "refractive_index_at_589_nm": 2.28, "refractive_index_at_589_nm_by_polarisation": {"across c": 2.33, "along c": 2.19}, "birefringence_at_long_wavelengths": 0.122, "birefringence_at_589_nm": 0.136, "abbe_number": 19, "onset_of_direct_absorption_at_1_per_μm_eV": 3.73, "onset_above_band_gap_eV": 0.47, "onset_of_direct_absorption_at_10_per_μm_eV": 4.41, "direct_absorption_at_589_nm_per_μm": 0, "efficiency_of_an_ideal_solar_cell_0.5_μm_thick_by_direct_absorption_percent": 0.5}, "measured": ["Measured on InPS4 (I-4): refractive index 2.3784 (at 577 nm, in the basal plane).", "Measured on InPS4 (I-4): refractive index 2.3495 (at 643.8 nm, in the basal plane).", "Measured on InPS4 (I-4): refractive index 2.4518 (at 577 nm, along c).", "Measured on InPS4 (I-4): refractive index 2.4159 (at 643.8 nm, along c).", "Measured on InPS4 (I-4): refractive index 2.3963 (at 546 nm, in the basal plane).", "Measured on InPS4 (I-4): refractive index 2.5125 (at 508.6 nm, along c)."], "structure": {"cell": {"a": 6.144, "c": 8.262}, "sites": [["In", "2a", 0, 0, 0.25], ["P", "2b", 0.5, 0, 0.25], ["S", "8n", 0.1942, 0.2989, 0.6104]], "relaxed_in": "r²SCAN+rVV10", "starting_structure": "a guess, made by putting other elements into another crystal's structure, and relaxing or resizing it with learned potentials"}, "ground_state": {"method": "r²SCAN+rVV10", "program": "dft", "energy_above_hull_meV_per_atom": 59, "magnetic_order": "none"}, "notes_on_the_results": {"notes": ["Every transition is moved up by 0.80 eV, which makes the least direct gap 3.40 eV, as in HSE06. The band gap in HSE06 is 3.26 eV, and without phonons nothing is absorbed between the two.", "The transition across r²SCAN+rVV10's least direct gap, at M, is forbidden or nearly so: its Kane energy 2|p|²/m is under 0.01 eV. The first transition at that point whose mean Kane energy is 1 eV or more lies 1.38 eV higher.", "Direct absorption that is under 1 per μm, but can still matter in a thick piece, begins at the least direct gap of 3.40 eV.", "The polarisations' onsets lie close together: their spread, from where one reaches 1 per μm to where all do, is 0.07 eV.", "Up to 10 eV, the mean ε₂, smoothed by 0.1 eV, has peaks of 9.9 at 5.8 eV, 7.4 at 7.1 eV and 6.3 at 8.3 eV.", "The remaining notes are on the crystal's structure and ground state.", "Another structure of this formula, a measured one (COD 2106498) in space group I-4, lies 58 meV per atom below the crystal."]}, "run_times": {"this_property": ["HSE06 single point with band energies (12 atoms, 32 k-points, bands at 1 k-point): 11 s on 16 vCPUs (AMD EPYC).", "r²SCAN+rVV10 single point with independent-particle optics (12 atoms, 64 k-points, 99 bands, k·p interpolation between the k-points): 86 s on 4 vCPUs (Intel Xeon).", "r²SCAN+rVV10 single point with independent-particle optics (12 atoms, 64 k-points, 1 k-point for the optics, 25 empty bands): 41 s on 4 vCPUs (Intel Xeon).", "Together these used 11 vCPU-minutes."]}}